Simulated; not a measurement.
{"formula": "Na5NpSe6", "space_group": "C2/m", "property": "relaxed structure and formation energy", "method": {"name": "r²SCAN+rVV10", "program": "dft", "known_error": "On compounds of Pa to Cm in our tests, with or without rVV10, it missed over 50 measured formation enthalpies by 0.07 to 0.08 eV per atom and 147 volumes by 2.2% on average."}, "notes": ["A learned potential took the relaxation's first steps, and DFT finished it. No distortion of lower symmetry was looked for, except any that an order of spins or orbitals brings, so the crystal may be unstable against one.", "The values with spin–orbit coupling rest on a further run, with no atom moved and the spins started along c. All the others leave it out. With Pa to Cm we haven't tested the coupling's effect on the formation energy against measurement, and it can differ much between functionals and between programs.", "The hull is built from a list of measured and predicted phases of these elements, in the same method. Most of those were relaxed by a learned potential and then loosely by DFT, which in a few left the potential's cell as it was.", "In our tests the cohesive energies of Th to Cm missed by up to 1 eV per atom.", "The states at the Fermi level are averaged over about 0.1 eV.", "A label such as Na1 counts that element's sites, in the structure's order.", "The formation energy is relative to bcc Na, α-Np and trigonal Se.", "Our list of phases has no other structure of this formula, so none was compared.", "A partly filled 5f shell has several states in r²SCAN, and a calculation can end in one that is up to 0.1 eV per atom above the lowest, with another gap and another ranking of the magnetic orders.", "The moments on neptunium are the spins alone, without the orbital moment, which opposes the spin and is usually as large or larger. The real moments on neptunium, and their order, may be quite different, or they may vanish.", "Neptunium has no stable isotope, so this crystal is radioactive.", "r²SCAN+rVV10 can give a metal moments that are too large, or that the real one lacks, and can choose the wrong order."], "caution": "Some of these results are doubtful; see the notes after them.", "values": {"formation_energy_eV_per_atom": -1.161, "energy_above_hull_meV_per_atom": 105, "cohesive_energy_eV_per_atom": 3.39, "band_gap_eV": 0.0, "states_at_fermi_level_per_eV_per_atom": 0.68, "unenhanced_sommerfeld_coefficient_mJ_per_K2_per_mol_of_atoms": 1.61, "density_g_per_cm3": 4.56, "volume_Å3_per_atom": 25.06, "magnetic_order": "ferrimagnetic", "kind_of_order_is_decided_in_this_method": true, "net_moment_μB_per_formula_unit": 0.0, "formation_energy_with_spin_orbit_eV_per_atom": -1.177, "band_gap_with_spin_orbit_eV": 0.0, "states_at_fermi_level_with_spin_orbit_per_eV_per_atom": 0.64, "dimensions_of_bonding": 3, "is_polar": false, "nearest_neighbours_Å": {"Np–Se": 2.68, "Na–Se": 2.9}, "neighbours": {"Na1": "6 Se (4 at 2.90 and 2 at 3.19 Å) [NaSe₆ octahedron, angles 82 to 98°]", "Na2": "6 Se (2 at 2.93, 2 at 2.99 and 2 at 3.06 Å) [NaSe₆ octahedron, angles 80 to 95°]", "Na3": "6 Se (2 at 2.95, 2 at 2.96 and 2 at 2.97 Å) [NaSe₆ octahedron, angles 80 to 95°]", "Np": "6 Se (2 at 2.68 and 4 at 2.70 Å) [NpSe₆ octahedron]", "Se1": "1 Np at 2.68 Å and 5 Na (2 at 2.96, 2 at 2.99 and 1 at 3.19 Å)", "Se2": "1 Np at 2.70 Å and 5 Na at 2.90 to 3.06 Å"}, "lowest_mixture_of_other_formulas": [{"formula": "Na2Se2", "space_group": "P6_3/mmc", "share_of_atoms": 0.5, "formation_energy_eV_per_atom": -0.987, "structure_is_from": "the Materials Project"}, {"formula": "Na2NpSe3", "space_group": "C2/m", "share_of_atoms": 0.5, "formation_energy_eV_per_atom": -1.544, "structure_is_from": "Alexandria"}], "energy_above_that_mixture_meV_per_atom": 105}, "structure": {"cell": {"a": 7.208, "b": 12.51, "c": 7.11, "beta": 110.26}, "sites": [["Na", "2a", 0, 0, 0], ["Na", "4g", 0, 0.3239, 0], ["Na", "4h", 0, 0.1675, 0.5], ["Np", "2d", 0, 0.5, 0.5], ["Se", "4i", 0.2755, 0, 0.7322], ["Se", "8j", 0.2315, 0.3469, 0.735]], "relaxed_in": "r²SCAN+rVV10", "before_relaxation": {"source": "a calculated one from the Alexandria database", "space_group": "C2/m", "cell": {"a": 7.335, "b": 12.687, "c": 7.223, "beta": 110.39}, "sites": [["Na", "2a", 0, 0, 0], ["Na", "4g", 0, 0.3255, 0], ["Na", "4h", 0, 0.1671, 0.5], ["Np", "2d", 0, 0.5, 0.5], ["Se", "4i", 0.2784, 0, 0.7261], ["Se", "8j", 0.2277, 0.349, 0.7322]]}}, "notes_on_the_results": {"notes": ["Through their 6 Se, Na1 and Na2 each share edges with 10 Na and 2 Np, and corners with 4 Na (Na–Se–Na 169 to 172°) and 2 Np. Through its 6 Se, Na3 shares edges with 9 Na and 3 Np, and corners with 6 Na (Na–Se–Na 169 to 172°). Through its 6 Se, Np shares edges with 12 Na, and corners with 6 Na.", "Its Fermi level lies about 0.2 eV below a gap of about 0.4 eV, with 1 hole between them for every 12 atoms. r²SCAN puts the filled 5f levels of neptunium too high and the empty ones too low, which can close a gap, and then makes its magnetic order unreliable."]}, "run_times": {"relaxation_and_ground_state": ["The learned potential PET-OMat, first guess at the structure, which DFT may not use (12 atoms): 7 s on 4 vCPUs (Intel Xeon).", "r²SCAN+rVV10 single point (12 atoms, 36 k-points, spin-polarised): 8.9 min on 4 vCPUs (Intel Xeon).", "r²SCAN+rVV10 single point, 14 runs: from 22 s (12 atoms, 180 k-points, light settings) to 8.4 min (12 atoms, 336 k-points, spin-polarised) on 16 vCPUs (Intel Xeon), summing to 37 min.", "r²SCAN+rVV10 single point, 3 runs (spin-polarised): from 8.5 min (48 atoms, 84 k-points) to 12 min (48 atoms, 72 k-points, light settings) on 32 vCPUs, summing to 33 min.", "r²SCAN+rVV10 relaxation (12 atoms, 150 k-points, spin-polarised, 7 steps): 7.9 min on 16 vCPUs (Intel Xeon).", "r²SCAN+rVV10 single point with band energies, 2 runs (12 atoms, 336 k-points, spin-polarised): 10 min (bands at 260 k-points) and 13 min (bands at 26 k-points) on 16 vCPUs (Intel Xeon).", "r²SCAN+rVV10 single point with density of states (12 atoms, 4×4×4 k-mesh, 8×8×8 k-mesh for the density of states, spin-polarised): 40 s on 16 vCPUs (AMD EPYC).", "r²SCAN+rVV10+SOC single point with density of states (12 atoms, 4×4×4 k-mesh, 8×8×8 k-mesh for the density of states): 8.4 min on 16 vCPUs (AMD EPYC).", "Together these used 39 vCPU-hours."]}}